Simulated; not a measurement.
{"formula": "ZrP2O7", "space_group": "Pnnm", "property": "point defect", "of": {"defect": "Cl on O's site", "site": ["O", "8h", 0.198, 0.933, 0.2691]}, "method": {"name": "HSE06 supercell at one k-point, with the atoms held where r²SCAN left them after a search in PBEsol, and corrected for its size", "program": "VASP 6.6.1, with our DFT code for the band gap and the permittivities, and pydefect 0.10.1 for the correction"}, "notes": ["Only the nearest neighbours are listed, so longer bonds may be left out.", "The remaining notes are on the crystal's structure and ground state.", "A real form can lie above another if it is made at high pressure or temperature. DFT can also misrank two forms, as r²SCAN puts rutile above anatase, and hcp Co above bcc.", "The gap in r²SCAN is typically 20 to 30% too narrow, by our tests."], "caution": "Some of these results are doubtful; see the notes after them.", "structure": {"cell": {"a": 6.797, "b": 8.482, "c": 5.442}, "sites": [["Zr", "2a", 0, 0, 0], ["P", "4g", 0.1889, 0.3932, 0], ["O", "2c", 0, 0.5, 0], ["O", "4g", 0.1189, 0.2242, 0], ["O", "8h", 0.198, 0.933, 0.2691]], "relaxed_in": "r²SCAN", "starting_structure": "a measured one from the Crystallography Open Database"}, "values": {"host_band_gap_eV": 6.07, "stable_charges": [1, -1], "transition_levels": [{"charges": "+1/-1", "above_valence_band_eV": 4.11, "below_conduction_band_eV": 1.96}]}, "ground_state": {"method": "r²SCAN", "program": "our DFT code", "energy_above_hull_meV_per_atom": 19, "magnetic_order": "none"}, "notes_on_the_results": {"notes": ["The perfect crystal gains by a distortion that a defect or a carrier set off in another calculation, so it is probably unstable at 0 K, and these numbers are for the undistorted form.", "Charges from +1 to −1 were calculated, in a supercell of 80 atoms whose images lie 10.9 Å apart. There, at one mean-value k-point, away from Γ, VASP relaxed 14 defect structures with PBEsol, and then, with r²SCAN, the best at each charge that the defect held. A relaxation stops, often at its first step in the second functional, once it is predicted to gain under 4 meV more in the first or 8 meV in the second, and that gain is counted. One that runs out of steps may have up to 50 meV left. The size correction (after Kumagai and Oba) uses a static permittivity of 7.8 to 8.3 by axis. Of three sites it is on the one that is lowest at a charge of +1, by 0.32 and 1.20 eV in PBEsol. Its other charges were started only there, and on another site its levels may differ.", "VASP then ran HSE06 on three of the defect's structures and on the perfect cell, with the atoms held. Those are the states that were stable in r²SCAN or might become so, and the hybrid hasn't tested any other charge. The valence-band top is the perfect cell's highest level, moved by r²SCAN's step from its k-point to the true top, and the gap of 6.1 eV is HSE06's by our DFT code.", "As the Fermi level rises through the gap, the defect's charge goes from +1 to −1. (+1/−1) lies 4.11 eV above the valence-band top and 1.96 eV below the conduction-band bottom. It takes more than one electron at once (negative U), and there the charge 0 lies 0.81 eV higher.", "Counting from the valence-band top, the study from r²SCAN's energies, in the same gap, has (+1/−1) at 4.02 eV.", "At a charge of +1, it has 1 P at 2.05 Å and 1 Zr at 2.84 Å, where O had 1 P at 1.51 Å and 1 Zr at 2.07 Å, and lies 1.0 Å off the site. At a charge of −1, it has 1 Zr at 2.38 Å and 1 O at 2.86 Å, where O had 1 P at 1.51 Å, 1 Zr at 2.07 Å and 1 O at 2.50 Å (of which 1 P is now 3.33 Å away), and lies 0.8 Å off the site, and one P atom has moved 1.8 Å away from the defect's site.", "HSE06 often makes so wide a gap too narrow, by a few tenths of an eV or, in the widest, by over 2 eV, so levels may lie further from one edge or both than is given, and one just inside the true gap may be missed.", "The remaining notes are on the crystal's structure and ground state.", "Its volume ends 6% larger than in the measured structure from which it began, which is beyond the usual error.", "The crystal lies 19 meV per atom above another structure of this formula, one built by analogy with a form of HfP₂O₇, in space group P2_1/c."], "on_the_method": {"known_error": "Twenty donors' levels were 0.13 eV from measured ones on average, but the eight deeper than 0.1 eV were 0.3 off and the worst 1.2."}}, "run_times": {"this_property": ["Our DFT code, r²SCAN single point (20 atoms, 36 k-points): 9 s on 4 vCPUs (Intel Xeon).", "Our DFT code, HSE06 single point with band energies (20 atoms, 24 k-points, bands at 3 k-points): 65 s on 16 vCPUs (Intel Xeon).", "Our DFT code, r²SCAN single point with band energies (20 atoms, 90 k-points, bands at 4 k-points): 20 s on 4 vCPUs (Intel Xeon).", "Our DFT code, r²SCAN DFPT Γ-point phonons, permittivity and Born charges with their ground state (20 atoms, 36 k-points, further k-points of its own for the field's response): 35 s on 16 vCPUs (AMD EPYC).", "pydefect, finite-size charge corrections, 15 runs: 2 to 3 s each on 4 vCPUs (AMD EPYC), summing to 39 s.", "Its runs, timed or not, include those on the perfect crystal, and the semilocal search for the defect's structures."]}}